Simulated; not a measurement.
{"material": "amorphous Al₄₅Si₃₉Hf₁₆ oxynitride with 43% N", "family": "amorphous high-κ oxides", "design": {"base": "Al", "second": "Hf", "second_percent": 16, "third": "Si", "third_percent": 39, "fourth": null, "fourth_percent": 0, "nitrogen": 43}, "nominal_atomic_percent": {"Al": 18.29, "Hf": 6.5, "N": 25.53, "O": 33.84, "Si": 15.85}, "method": "One cell of this glass, which learned potentials quenched from the melt and DFT then relaxed. One cell's values scatter about the glass's. Springs kept the hot anions from pairing. So fast a quench leaves more disorder than a real glass has, and the composition may really crystallise or unmix. VASP then calculated the cells in r²SCAN+rVV10 at one k-point, without spin. A cell counts as relaxed if no force is over 0.15 eV/Å. A learned potential proposes how the ions follow a strain or a field, and directions in which it slides are pinned. That can leave one cell's modulus a fifth too high. The moduli are Voigt's averages, an upper bound. Neighbours are counted within 1.32 times the cation's usual distance to its three nearest anions, and their means are over the cations. The mean bond length averages each kind of bond's median. The formation energy is from the elements' crystals and molecules, whose runs had their own cutoff and k-meshes, with no correction. The electrons' responses are plain r²SCAN's. The spectrum is of independent electrons on a finer mesh, with the empty bands raised by HSE06's shift. Tauc's line is fitted where α is 30,000 to 200,000 per cm, and no gap is given where it ends well below the cells' lowest transitions. The index is at 633 nm, from ε∞ in a finite field, with that spectrum's dispersion.", "check_against_measurements": {"summary": "Against measurements on dense films and bulk glasses of oxides and oxynitrides, this method's mean error, and its root-mean-square error in a change, were: density 1% low and 5% (45 cases); Young's modulus 18% low and 21% (29 cases); index 1% high and 3% (34 cases); dielectric constant κ 3% low and 37% (76 cases); Tauc gap 13% low and 23% (31 cases, and 1 with no value). Over amorphous materials of all sorts, they were 1% high and 2% for 50 bond lengths, and 1% high and 13% for 53 coordination numbers. No formation energy or thermal conductivity was compared.", "properties": {"density": {"bar": "met", "least_change_taken_as_resolved": "12%"}, "Young's modulus": {"bar": "missed, with an error in a change of 21% (23% among films), against a bar of 11% and 64% for predicting no change", "least_change_taken_as_resolved": "26%"}, "refractive index": {"bar": "missed, with an error in a change of 4.1% among films, against a bar of 3.5% and 19% for predicting no change", "least_change_taken_as_resolved": "7%"}, "dielectric constant κ": {"bar": "missed, with an error in a change of 37% (45% among films), against a bar of 15% and 90% for predicting no change", "least_change_taken_as_resolved": "57%"}, "Tauc gap": {"bar": "missed, with an error in a change of 23%, against a bar of 9% and 39% for predicting no change", "least_change_taken_as_resolved": "26%"}, "mean bond length": {"bar": "missed, with an error in a change of 2.7% among films, against a bar of 2% and 22% for predicting no change", "least_change_taken_as_resolved": "4%"}, "mean coordination number": {"bar": "missed, with an error in a change of 13% (15% among films), against a bar of 10% and 69% for predicting no change", "least_change_taken_as_resolved": "17%"}}}, "atoms_in_the_cell": {"Al": 18, "Hf": 6, "N": 26, "O": 34, "Si": 17}, "density_g_per_cm3": 4.097, "youngs_modulus_gpa": 167.067, "mean_coordination": 4.439, "mean_bond_length_angstrom": 1.847, "formation_energy_ev_per_atom": -2.264, "bulk_modulus_gpa": 127.071, "shear_modulus_gpa": 65.216, "failures": [], "structure_from_the_learned_potential": {"cubic_cell_side_angstrom": 10.613, "positions_angstrom": {"Al": [[9.406, 0.884, 0.527], [6.793, 7.569, 6.203], [8.173, 9.646, 7.308], [7.722, 6.181, 1.013], [5.858, 9.569, 8.708], [7.432, 1.946, 8.526], [6.086, 6.894, 9.657], [8.398, 7.284, 8.678], [3.183, 5.912, 9.29], [3.775, 0.538, 3.815], [9.804, 6.365, 5.683], [10.082, 7.151, 2.304], [5.379, 4.93, 1.589], [2.575, 3.229, 0.478], [1.842, 6.525, 6.157], [4.262, 1.754, 8.839], [6.728, 5.756, 4.293], [6.421, 0.459, 5.896]], "Hf": [[6.738, 0.806, 2.635], [3.67, 3.511, 3.295], [1.74, 7.881, 0.71], [4.89, 8.315, 1.401], [1.383, 4.103, 7.852], [8.833, 4.11, 3.122]], "N": [[10.066, 5.868, 3.79], [3.724, 1.045, 7.243], [10.115, 9.702, 7.262], [5.914, 9.514, 2.814], [0.621, 8.078, 9.563], [6.818, 7.839, 7.951], [5.688, 7.341, 4.693], [2.766, 1.641, 10.124], [5.04, 5.052, 3.587], [0.66, 4.986, 5.958], [0.647, 6.188, 1.18], [1.976, 6.293, 7.945], [0.05, 3.243, 3.554], [0.058, 0.832, 1.979], [7.215, 9.296, 5.614], [3.225, 9.477, 0.87], [8.728, 9.052, 9.371], [4.708, 10.197, 5.182], [8.968, 4.577, 0.987], [6.907, 0.33, 7.767], [3.583, 3.75, 7.149], [8.614, 7.749, 1.334], [0.094, 5.042, 9.296], [6.267, 8.765, 10.38], [8.389, 2.108, 10.072], [5.83, 6.47, 0.865]], "O": [[5.648, 2.337, 5.898], [0.058, 10.05, 4.547], [5.629, 2.938, 8.698], [4.884, 1.627, 2.869], [2.658, 4.258, 9.618], [2.221, 4.756, 3.717], [7.722, 6.118, 9.753], [4.833, 0.284, 9.671], [3.288, 6.603, 5.327], [6.415, 3.734, 0.79], [0.949, 2.148, 8.11], [7.985, 2.813, 7.086], [0.695, 3.354, 0.782], [8.148, 2.378, 2.07], [3.867, 4.072, 1.337], [0.026, 0.293, 9.8], [0.543, 8.685, 2.343], [2.233, 10.225, 8.982], [2.156, 9.615, 6.244], [9.753, 6.809, 7.622], [7.458, 4.008, 4.68], [4.892, 5.667, 8.785], [0.538, 7.701, 5.669], [8.082, 10.439, 1.077], [2.284, 10.471, 3.352], [3.356, 7.035, 10.548], [3.682, 7.371, 2.777], [7.519, 5.646, 2.762], [7.267, 1.052, 4.43], [8.004, 6.424, 5.562], [4.441, 9.079, 7.703], [3.261, 2.105, 4.804], [2.327, 2.361, 2.189], [6.157, 4.706, 6.756]], "Si": [[10.334, 9.398, 8.961], [4.239, 6.57, 4.058], [0.459, 6.609, 8.693], [3.954, 2.351, 6.256], [5.923, 9.055, 4.448], [0.705, 2.373, 2.267], [6.926, 3.415, 6.08], [1.43, 1.042, 9.141], [0.735, 10.194, 3.036], [7.923, 3.232, 0.604], [0.562, 9.364, 5.943], [3.316, 10.537, 10.268], [7.919, 8.939, 0.346], [10.561, 4.878, 0.374], [5.033, 4.309, 7.874], [0.694, 4.7, 4.232], [3.692, 10.037, 6.658]]}}, "structure_relaxed_by_dft": {"cubic_cell_side_angstrom": 10.604, "positions_angstrom": {"Al": [[9.385, 0.9, 0.544], [6.801, 7.561, 6.19], [8.161, 9.626, 7.316], [7.717, 6.174, 1.013], [5.849, 9.562, 8.699], [7.434, 1.942, 8.507], [6.087, 6.889, 9.64], [8.396, 7.276, 8.663], [3.187, 5.909, 9.285], [3.781, 0.53, 3.806], [9.799, 6.354, 5.676], [10.07, 7.145, 2.32], [5.372, 4.923, 1.59], [2.57, 3.228, 0.475], [1.842, 6.532, 6.158], [4.253, 1.76, 8.844], [6.725, 5.747, 4.288], [6.424, 0.453, 5.885]], "Hf": [[6.74, 0.803, 2.617], [3.674, 3.489, 3.287], [1.748, 7.87, 0.745], [4.89, 8.303, 1.388], [1.377, 4.091, 7.833], [8.821, 4.101, 3.116]], "N": [[10.069, 5.859, 3.786], [3.716, 1.055, 7.245], [10.106, 9.697, 7.265], [5.905, 9.507, 2.81], [0.616, 8.064, 9.585], [6.823, 7.855, 7.938], [5.684, 7.328, 4.681], [2.753, 1.633, 10.12], [5.038, 5.052, 3.572], [0.666, 4.993, 5.955], [0.645, 6.179, 1.196], [1.979, 6.297, 7.947], [0.054, 3.244, 3.557], [0.057, 0.822, 1.981], [7.207, 9.286, 5.603], [3.215, 9.477, 0.888], [8.72, 9.05, 9.362], [4.702, 10.191, 5.185], [8.95, 4.575, 0.979], [6.896, 0.331, 7.754], [3.571, 3.77, 7.109], [8.61, 7.744, 1.34], [0.104, 5.034, 9.294], [6.265, 8.753, 10.369], [8.379, 2.105, 10.053], [5.829, 6.456, 0.852]], "O": [[5.639, 2.329, 5.885], [0.045, 10.058, 4.556], [5.609, 2.954, 8.684], [4.884, 1.62, 2.858], [2.672, 4.245, 9.594], [2.237, 4.743, 3.723], [7.725, 6.117, 9.744], [4.822, 0.284, 9.664], [3.286, 6.609, 5.322], [6.402, 3.702, 0.818], [0.953, 2.145, 8.087], [7.978, 2.815, 7.073], [0.692, 3.343, 0.78], [8.183, 2.358, 2.054], [3.857, 4.076, 1.33], [0.018, 0.301, 9.799], [0.546, 8.676, 2.362], [2.214, 10.211, 8.969], [2.151, 9.61, 6.242], [9.752, 6.8, 7.618], [7.45, 3.991, 4.662], [4.89, 5.678, 8.757], [0.531, 7.702, 5.667], [8.069, 10.431, 1.082], [2.275, 10.474, 3.361], [3.349, 7.024, 10.553], [3.675, 7.362, 2.764], [7.525, 5.645, 2.761], [7.261, 1.055, 4.413], [8.003, 6.409, 5.555], [4.431, 9.076, 7.705], [3.255, 2.092, 4.794], [2.329, 2.36, 2.183], [6.147, 4.704, 6.729]], "Si": [[10.331, 9.385, 8.963], [4.232, 6.552, 4.047], [0.464, 6.607, 8.699], [3.94, 2.351, 6.245], [5.915, 9.045, 4.443], [0.705, 2.364, 2.276], [6.917, 3.408, 6.061], [1.42, 1.043, 9.137], [0.727, 10.192, 3.045], [7.917, 3.226, 0.595], [0.556, 9.364, 5.945], [3.302, 10.519, 10.261], [7.914, 8.928, 0.344], [10.552, 4.874, 0.378], [5.016, 4.32, 7.846], [0.704, 4.697, 4.23], [3.683, 10.038, 6.659]]}}, "run_times": ["melt and quench on the learned potential PET-MAD-S 1.6 (with VASP's single points, to correct its pressure), 6 runs (96 to 101 atoms): 4,560 to 11,738 s each on 4 vCPUs (AMD EPYC).", "r²SCAN+rVV10 relaxation in VASP, 6 runs (96 to 101 atoms): 192 to 751 s each on 16 vCPUs (AMD EPYC, Intel Xeon).", "r²SCAN response to a field in VASP, 4 runs (96 to 101 atoms): 756 to 2,636 s each on 16 vCPUs (AMD EPYC).", "r²SCAN+rVV10 force constants in VASP, 4 runs (96 to 101 atoms): 383 to 1,116 s each on 16 vCPUs (AMD EPYC, Intel Xeon).", "r²SCAN+rVV10 elastic constants in VASP, 6 runs (96 to 101 atoms): 791 to 1,776 s each on 16 vCPUs (AMD EPYC, Intel Xeon).", "HSE06 levels in VASP, 4 runs (96 to 101 atoms): 125 to 270 s each on 16 vCPUs (AMD EPYC, Intel Xeon).", "r²SCAN optical spectrum in VASP, 4 runs (96 to 101 atoms): 331 to 463 s each on 16 vCPUs (AMD EPYC, Intel Xeon)."]}